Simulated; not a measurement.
{"step": "(Cp)* → cyclo[CCHCHCHCH]* + H*", "abbreviations": {"Cp": "cyclopentadienyl, C5H5"}, "face": "TiN(100)", "about": "Part of a network of reactions for the thermal atomic layer deposition of TiN on itself. The slab was cut from the crystal at rev-vdW-DF2's lattice (a = 4.230 Å), and is 6.4 Å thick, with its lowest 50% of atoms held and N and Ti outermost. In rev-vdW-DF2 it had the lowest surface energy of 6 endings with the film's own formula, of 6 low-index faces that aren't polar, each in its smallest cell. In rev-vdW-DF2's tests of this slab with Cl, CO and an adatom, a finer k-mesh than the energies' moved an energy of adsorption by up to 0.03 eV (1.4%), a wider cell (where the site was the same) by 0.010 eV (0.5%), and more held layers by 0.12 eV (6.2%), where the percentages are of those energies' mean size. Its low work function can bring the program's warning of density in the vacuum, but 7.5 Å more vacuum moved the energies of NH₃, NH₂ and Br by under 0.001 eV (0.1% of their binding). Vibrations are taken on a rigid slab, so by the reduced mass the stretch of a bond to one of its N, other than H's, can be a quarter or more too low.", "method": "Plane-wave PAW DFT in our DFT code. rev-vdW-DF2 made the structures and vibrations, from starts that learned potentials proposed, and r²SCAN+rVV10, optB88-vdW and RPBE are single points on those structures. optB88-vdW is close kin to rev-vdW-DF2, so their agreement shows little, and RPBE has no dispersion, so it binds large fragments too weakly. A star marks what is adsorbed. Each fragment is alone in its cell on a clean face, where a film that grows is crowded and rough. Energies are electronic, with no zero-point energy unless they say so. The slab is Ti48N48, with its lowest 48 atoms held, in a cell of 1.07 nm² by 25 Å, with a dipole correction. Its k-mesh is 2×2 shifted for structures and 3×3 for energies, which are extrapolated from a Gaussian smearing of 0.2 eV. Each energy had a search for lower electronic states. rev-vdW-DF2's also tested for a magnet, and the other methods have spin only where it found one. Wavenumbers are with the slab held still, so by the reduced mass the stretch of a bond to one of its atoms is too low, by up to about half where that atom is much the lighter. Reactants and products are each at their lowest found, and apart, from runs that aren't among those timed here. Atoms count as bonded within 1.22 times the sum of their covalent radii plus 0.1 Å, and hollows of different stacking aren't told apart.", "search": "The learned potential PET-MAD began 18 scans and 40 guesses with the bonds half made, and refined the lowest, which it also tried at 24 other places. Another learned potential climbed from 32 copies of the lowest tops. DFT tried 3 of the lowest paths, and a lower one may exist. Moves between sites and conformers are taken to be faster than the step. One calculator jumped between all these structures, which is the likely cause of any warning on its trajectory's energy.", "known_errors": ["Against 15 barriers of small molecules on Ru, Rh, Ir and NiAl, derived from measurements (three are those of functionals that match molecular beams, one of them RPBE), the mean absolute error was 0.41 eV (46% of the mean size) in rev-vdW-DF2, 0.50 (55%) in r²SCAN+rVV10, 0.35 (39%) in optB88-vdW and 0.16 (18%) in RPBE. On average rev-vdW-DF2 put the 7 from the gas 0.56 eV (77%) too low, the 5 splittings on the surface 0.29 eV (31%) too low and the 3 recombinations 0.28 eV (22%) too high. In rev-vdW-DF2, 29 differences between them of over 0.2 eV (0.87 on average) were 58% off, and 86% had the right sign. So rev-vdW-DF2 missed our pass mark (0.2 eV and 25%, with differences under 50% off and 85% right in sign). RPBE met it. Trends between faces are barely tested. No measured case had a halogen, a precursor or a large ligand, or was on Mo or a silicide.", "A random 162 steps were searched again on PET-MAD alone, about three times as hard and from another seed. In rev-vdW-DF2 its top was over 0.1 eV lower (about 14% of a typical barrier) in 24, and that much higher in 11. Only 10 of the lower ones were converged saddles that lead to the products, and those were at most 0.5 eV lower.", "As a test of the program alone, VASP made r²SCAN+rVV10 single points on the same structures for 1099 steps of smaller fragments without spin. Its barriers differed from our DFT code's by a mean 0.004 eV (0.6% of their mean size), and by at most 0.03."], "outcome": "The top is a saddle that was converged on DFT's forces, with a negative curvature along its mode. DFT relaxations from its two sides gave the structures before and after it. Those could stop at 0.05 eV/Å, so either may be a shelf and no true minimum.", "top_above_the_reactants_eV": {"rev-vdW-DF2": 2.11, "r²SCAN+rVV10": 2.15, "optB88-vdW": 2.19, "RPBE": 2.21, "range": "0.10 eV, 5% of their mean size (0.08 eV without RPBE)"}, "reaction_energy_eV": {"rev-vdW-DF2": 1.65, "r²SCAN+rVV10": 1.47, "optB88-vdW": 1.56, "RPBE": 1.68, "range": "0.21 eV, 13% of their mean size (0.18 eV without RPBE)", "signs": "agree"}, "rates": {"about": "By transition-state theory, at kT/h over the highest in free energy of the top and the two sides, with no tunnelling, diffusion or count of equivalent paths. Where two fragments meet, a constant is per site, and is to be multiplied by both coverages. The adsorbate's atoms vibrate harmonically on a rigid slab, with imaginary modes and those under 50 cm⁻¹ raised to that, which understates the entropy of what is loosely bound.", "°C": [200, 300, 400], "forward": {"rev-vdW-DF2_zero_point_change_to_the_top_eV": -0.14, "rev-vdW-DF2_prefactor_over_the_top_at_300_°C_per_s": "9.2e+11", "log10_rate_constant_per_s": {"rev-vdW-DF2": [-9.1, -5.4, -2.8], "r²SCAN+rVV10": [-9.5, -5.7, -3.1], "optB88-vdW": [-9.9, -6.1, -3.4], "RPBE": [-10.1, -6.3, -3.5], "range": [1.0, 0.9, 0.7], "range_without_RPBE": [0.8, 0.7, 0.6]}}, "backward": {"rev-vdW-DF2_zero_point_change_to_the_top_eV": 0.03, "rev-vdW-DF2_prefactor_over_the_top_at_300_°C_per_s": "3.4e+12", "log10_rate_constant_per_s": {"rev-vdW-DF2": [7.3, 8.2, 8.8], "r²SCAN+rVV10": [5.0, 6.4, 7.3], "optB88-vdW": [5.6, 6.8, 7.6], "RPBE": [6.6, 7.6, 8.4], "range": [2.3, 1.8, 1.5], "range_without_RPBE": [2.3, 1.8, 1.5]}}}, "in_rev-vdW-DF2": {"apart": {"(Cp)*": "C to 1 Ti", "cyclo[CCHCHCHCH]*": "C to 1 Ti (×3)", "H*": "H to 1 Ti"}, "along_the_path": {"before": {"eV_against_the_top_on_the_structures_mesh": -2.13, "parting_C5–H6_Å": 1.09, "bonded": "C to 1 Ti"}, "top": {"eV_against_the_top_on_the_structures_mesh": 0.0, "parting_C5–H6_Å": 1.62, "bonded": "C to 1 Ti (×2); H to 1 N and 1 Ti"}, "after": {"eV_against_the_top_on_the_structures_mesh": -0.11, "parting_C5–H6_Å": 2.17, "bonded": "C to 1 Ti (×3); H to 1 N"}}, "at_the_top": {"bonds_to_the_slab_Å": {"C5–Ti(s)": [2.28], "H6–N(s)": [1.18], "H6–Ti(s)": [2.01], "C7–Ti(s)": [2.42]}, "own_bonds_Å": {"C1–C3": 1.42, "C3–C5": 1.43, "C5–C7": 1.45, "C1–C9": 1.41, "C7–C9": 1.43}, "bader_charge_e": -0.61, "bader_charges_e": {"C1": -0.1, "C3": -0.13, "C5": -0.44, "C7": -0.23, "C9": -0.11}, "work_function_eV": {"clean": 3.17, "with_it": 3.88}, "d_band_centre_of_the_bonded_atoms_when_clean_eV": 0.79, "largest_move_of_a_slab_atom_Å": 0.19, "wavenumbers_cm-1": "546i 82 97 169 216 322 376 585 616 655 720 778 811 817 839 987 1004 1031 1062 1101 1148 1260 1296 1363 1402 1493 3010 3083 3096 3108", "structure_Å": "C1 0.00 0.00 2.79; H2 -0.94 0.42 3.16; C3 0.24 -1.36 2.44; H4 -0.52 -2.15 2.50; C5 1.60 -1.54 2.07; H6 2.77 -2.06 1.08; C7 2.21 -0.23 2.24; H8 3.29 -0.06 2.33; C9 1.22 0.70 2.67; H10 1.40 1.73 2.99; Ti(s) 1.10 -2.38 0.01; N(s) 3.32 -2.00 0.04; Ti(s) 2.81 0.18 -0.07"}}, "run_times": ["a search for a fragment's poses with the learned potential PET-MAD (106 atoms): 987 s on 16 vCPUs (Intel Xeon).", "a search for a step's saddles with the learned potential PET-MAD (106 atoms): 1,874 s on 16 vCPUs (Intel Xeon).", "rev-vdW-DF2 search for a saddle and its ends in our DFT code, with the learned potential PET-MAD choosing the steps, 2 runs (106 atoms): 696 to 719 s each on 16 vCPUs (AMD EPYC, Intel Xeon).", "rev-vdW-DF2 relaxation of a slab in our DFT code (96 atoms): 72 s on 16 vCPUs (Intel Xeon).", "rev-vdW-DF2 single point on a slab in our DFT code, with a search for lower electronic states, 3 runs (96 to 106 atoms): 53 to 339 s each on 16 vCPUs (AMD EPYC, Intel Xeon).", "r²SCAN+rVV10 single point on a slab in our DFT code, with a search for lower electronic states, 2 runs (96 to 106 atoms): 141 to 167 s each on 16 vCPUs (AMD EPYC).", "optB88-vdW single point on a slab in our DFT code, with a search for lower electronic states, 2 runs (96 to 106 atoms): 53 to 220 s each on 16 vCPUs (AMD EPYC, Intel Xeon).", "RPBE single point on a slab in our DFT code, with a search for lower electronic states, 2 runs (96 to 106 atoms): 88 to 125 s each on 16 vCPUs (AMD EPYC, Intel Xeon).", "searches for saddles and their ends with a learned potential, and not DFT (106 atoms): 20 s on one shared H100.", "rev-vdW-DF2 force constants of an adsorbate by finite differences in our DFT code, 2 runs (106 atoms): 505 to 1,687 s each on 16 vCPUs (AMD EPYC, Intel Xeon)."]}